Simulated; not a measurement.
{"formula": "Y3Cu4Si4", "space_group": "Immm", "property": "orbital make-up of the electronic states", "method": {"name": "r²SCAN, with Löwdin's projections of the states", "program": "our DFT code", "known_error": "In our tests on 61 crystals, our DFT code and VASP agreed within 0.05 eV on a centre and 1 point on a share nine times in ten, but another choice of orbitals often changes a share by 10 to 60% of itself, and typically moves a centre by 0.1 eV, or by 0.3 for an early metal's d and 0.7 for a metal's p."}, "notes": ["Our DFT code projects the states on free atoms' orbitals, made orthogonal by Löwdin's method, and our own script averages over energy, so counts and shares are approximate.", "A shell's centre is the mean energy of the middle 80% of its filled states, over all its element's atoms, and its marks are the means around their 10% and 90% points. Its count includes its share of the bonds, so a formally empty shell has one too.", "Energies are from the Fermi level, and states are counted down to −12 eV, or −17 for Y 4d and Si 3p. A shell may have gaps between its marks, so its centre is a mean and needn't be a level. Weight in a distant band can pull a mark far out, and the centre too.", "Densities of states are of both spins, and are converged to about 5%, except beside narrow peaks and in dips. Those at the Fermi level are averaged over about 0.1 eV, so beside a steep edge they take in its tail.", "The rest of the states lies in shells that aren't named, such as most elements' outer s, or in no orbital, as between the atoms. Most metals' empty p shells aren't projected on, so their neighbours' counts and shares take in part of that weight.", "The d shell of Y is wide enough to take in part of the neighbours' states, so its weight in the filled states and at the Fermi level can be too high."], "structure": {"cell": {"a": 4.129, "b": 6.526, "c": 13.664}, "sites": [["Y", "2a", 0, 0, 0], ["Y", "4j", 0.5, 0, 0.3696], ["Cu", "8l", 0, 0.3107, 0.3315], ["Si", "4h", 0, 0.1842, 0.5], ["Si", "4i", 0, 0, 0.2162]], "relaxed_in": "r²SCAN", "starting_structure": "a calculated one from the Materials Project"}, "values": {"filled_shells": {"Y 4d": {"electrons_per_atom": 2.3, "centre_eV": -2.74, "lower_mark_eV": -7.5, "upper_mark_eV": -0.5}, "Cu 3d": {"electrons_per_atom": 9.7, "centre_eV": -3.44, "lower_mark_eV": -4.4, "upper_mark_eV": -2.3}, "Si 3p": {"electrons_per_atom": 3.3, "centre_eV": -2.94, "lower_mark_eV": -5.7, "upper_mark_eV": -0.8}}, "states_at_the_fermi_level_per_eV_per_atom": 0.2, "mean_states_per_eV_per_atom_in_ranges_from_the_fermi_level": {"−1.5 to 0 eV": 0.51, "−0.3 to 0 eV": 0.26, "0 to 0.3 eV": 0.16, "0 to 1.5 eV": 0.26}, "shares_at_the_fermi_level_percent": {"Y 4d": 45, "Si 3p": 31, "Cu 3d": 15, "the rest": 9}, "states_at_the_fermi_level_per_eV_per_atom_of_its_element": {"Y 4d": 0.32, "Cu 3d": 0.083, "Si 3p": 0.17}}, "ground_state": {"method": "r²SCAN", "program": "our DFT code", "energy_above_hull_meV_per_atom": 13, "magnetic_order": "none"}, "notes_on_the_results": {"notes": ["Within 1.5 eV of the Fermi level the density of states, per eV and atom and averaged over about 0.1 eV, is highest (0.77) at the lower end of that range. Within 1.5 eV of the Fermi level it is lowest (0.14) at +0.25 eV."]}, "run_times": {"this_property": ["Our DFT code, r²SCAN single point with density of states (11 atoms, 9×9×9 k-mesh, 17×17×17 k-mesh for the density of states): 48 s on 16 vCPUs (AMD EPYC)."]}}